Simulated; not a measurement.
{"series": "A molecule breaks one of a surface atom's bonds (the etchant: H₂O; the proton's relay: H₂O; the surface: Si(100)-(2×1), with one H on each dimer atom; the site: 1; the bond: to *SiH (a dimer bond); the atom's bonds to the solid: 3)", "what_changes": "the atom's end groups", "about": "These values are gathered from the members' own records, and the series may have further members that aren't given here. A pair of members is compared in the methods that have both. The methods disagree on it if two put it in opposite orders, each by more than any stated margin, and it's otherwise too close to tell if one is within that margin. Signs are counted likewise. A percentage is null where the mean size is within the margin. Agreement between methods doesn't show that they're right.", "quantities": [{"quantity": "the barrier from the lowest earlier minimum on the surface to the saddle, in eV", "methods_and_checks": ["Plane-wave PAW DFT on slabs in the DFT code, with no zero-point terms. A learned potential proposed the structures, r²SCAN+rVV10 converged them, and any other method is a single point on those. Where 17 saddles from the same search were set against experiments, mostly for small molecules on silicon and metals, r²SCAN+rVV10's energy from the gas was off by 0.38 eV on average (70% of their mean size), and too low in 16. Against seven measured activation energies of eliminations from silanes, halodisilanes and germanes in the gas, r²SCAN+rVV10 with zero-point terms was off by 0.18 eV on average (8%), and missed our mark on the changes between like reactions (0.28 eV off, or about 100% of their mean size). On those molecules ωB97M-V (7%) and CCSD(T) (5%) met our marks. The highest step of one atom's removal didn't predict the measured activation energies of eight whole etches of Si and SiO₂, and missed our mark. Three of those, all by halogens or their atoms, had a stage for which no path to a stable product was found, and the other five were off by 0.8 eV on average (about 80%). RPBE has no dispersion term, so can put a state that dispersion binds, as it does a large adsorbed molecule, far too high. The methods' agreement is therefore also counted without it. A value “on a cluster” is a hybrid's on the slab, corrected to the named method on a cluster that is cut from it, and so isn't independent of that hybrid's."], "members": [{"member": "(OH)", "note": "Its own record lists a doubt.", "r²SCAN+rVV10": 1.27, "CCSD(T) on a cluster": 1.46, "HSE06-D3(BJ)": 1.29, "rev-vdW-DF2": 1.26, "RPBE": 1.72, "ωB97M-V": 1.35}, {"member": "H", "note": "Its own record lists a doubt.", "r²SCAN+rVV10": 1.25, "CCSD(T) on a cluster": 1.52, "HSE06-D3(BJ)": 1.23, "rev-vdW-DF2": 1.16, "RPBE": 1.27, "ωB97M-V": 1.41}], "agreement": {"margin": 0.03, "all methods but CCSD(T) on a cluster and RPBE": {"on_each_member's_sign": {"agree": 2, "disagree": 0}, "on_each_pair's_order": {"agree": 0, "disagree": 1}}, "all methods": {"on_each_member's_sign": {"agree": 2, "disagree": 0}, "on_each_pair's_order": {"agree": 0, "disagree": 1}}, "HSE06-D3(BJ) against r²SCAN+rVV10": {"on_each_member's_sign": {"agree": 2, "disagree": 0}, "on_each_pair's_order": {"agree": 0, "disagree": 0, "too_close_to_tell": 1}, "mean_difference": 0.0, "mean_absolute_difference_as_percent_of_the_mean_size": 1.6, "mean_absolute_difference_in_changes_between_members_as_percent_of_their_mean_size": null}, "rev-vdW-DF2 against r²SCAN+rVV10": {"on_each_member's_sign": {"agree": 2, "disagree": 0}, "on_each_pair's_order": {"agree": 0, "disagree": 0, "too_close_to_tell": 1}, "mean_difference": -0.05, "mean_absolute_difference_as_percent_of_the_mean_size": 4.0, "mean_absolute_difference_in_changes_between_members_as_percent_of_their_mean_size": null}, "ωB97M-V against r²SCAN+rVV10": {"on_each_member's_sign": {"agree": 2, "disagree": 0}, "on_each_pair's_order": {"agree": 0, "disagree": 0, "too_close_to_tell": 1}, "mean_difference": 0.12, "mean_absolute_difference_as_percent_of_the_mean_size": 9.5, "mean_absolute_difference_in_changes_between_members_as_percent_of_their_mean_size": null}, "CCSD(T) on a cluster against r²SCAN+rVV10": {"on_each_member's_sign": {"agree": 2, "disagree": 0}, "on_each_pair's_order": {"agree": 0, "disagree": 0, "too_close_to_tell": 1}, "mean_difference": 0.23, "mean_absolute_difference_as_percent_of_the_mean_size": 18.3, "mean_absolute_difference_in_changes_between_members_as_percent_of_their_mean_size": null}, "RPBE against r²SCAN+rVV10": {"on_each_member's_sign": {"agree": 2, "disagree": 0}, "on_each_pair's_order": {"agree": 0, "disagree": 0, "too_close_to_tell": 1}, "mean_difference": 0.235, "mean_absolute_difference_as_percent_of_the_mean_size": 18.7, "mean_absolute_difference_in_changes_between_members_as_percent_of_their_mean_size": null}}}, {"quantity": "the largest rise on the whole way from the reactants to the products, any desorption included, in eV", "methods_and_checks": ["Plane-wave PAW DFT on slabs in the DFT code, with no zero-point terms. A learned potential proposed the structures, r²SCAN+rVV10 converged them, and any other method is a single point on those. Where 17 saddles from the same search were set against experiments, mostly for small molecules on silicon and metals, r²SCAN+rVV10's energy from the gas was off by 0.38 eV on average (70% of their mean size), and too low in 16. Against seven measured activation energies of eliminations from silanes, halodisilanes and germanes in the gas, r²SCAN+rVV10 with zero-point terms was off by 0.18 eV on average (8%), and missed our mark on the changes between like reactions (0.28 eV off, or about 100% of their mean size). On those molecules ωB97M-V (7%) and CCSD(T) (5%) met our marks. The highest step of one atom's removal didn't predict the measured activation energies of eight whole etches of Si and SiO₂, and missed our mark. Three of those, all by halogens or their atoms, had a stage for which no path to a stable product was found, and the other five were off by 0.8 eV on average (about 80%). RPBE has no dispersion term, so can put a state that dispersion binds, as it does a large adsorbed molecule, far too high. The methods' agreement is therefore also counted without it. A value “on a cluster” is a hybrid's on the slab, corrected to the named method on a cluster that is cut from it, and so isn't independent of that hybrid's."], "members": [{"member": "(OH)", "note": "Its own record lists a doubt.", "r²SCAN+rVV10": 1.27, "CCSD(T) on a cluster": 1.46, "HSE06-D3(BJ)": 1.29, "rev-vdW-DF2": 1.26, "RPBE": 1.72, "ωB97M-V": 1.35}, {"member": "H", "note": "Its own record lists a doubt.", "r²SCAN+rVV10": 1.25, "CCSD(T) on a cluster": 1.52, "HSE06-D3(BJ)": 1.23, "rev-vdW-DF2": 1.16, "RPBE": 1.41, "ωB97M-V": 1.41}], "agreement": {"margin": 0.03, "all methods but CCSD(T) on a cluster and RPBE": {"on_each_member's_sign": {"agree": 2, "disagree": 0}, "on_each_pair's_order": {"agree": 0, "disagree": 1}}, "all methods": {"on_each_member's_sign": {"agree": 2, "disagree": 0}, "on_each_pair's_order": {"agree": 0, "disagree": 1}}, "HSE06-D3(BJ) against r²SCAN+rVV10": {"on_each_member's_sign": {"agree": 2, "disagree": 0}, "on_each_pair's_order": {"agree": 0, "disagree": 0, "too_close_to_tell": 1}, "mean_difference": 0.0, "mean_absolute_difference_as_percent_of_the_mean_size": 1.6, "mean_absolute_difference_in_changes_between_members_as_percent_of_their_mean_size": null}, "rev-vdW-DF2 against r²SCAN+rVV10": {"on_each_member's_sign": {"agree": 2, "disagree": 0}, "on_each_pair's_order": {"agree": 0, "disagree": 0, "too_close_to_tell": 1}, "mean_difference": -0.05, "mean_absolute_difference_as_percent_of_the_mean_size": 4.0, "mean_absolute_difference_in_changes_between_members_as_percent_of_their_mean_size": null}, "ωB97M-V against r²SCAN+rVV10": {"on_each_member's_sign": {"agree": 2, "disagree": 0}, "on_each_pair's_order": {"agree": 0, "disagree": 0, "too_close_to_tell": 1}, "mean_difference": 0.12, "mean_absolute_difference_as_percent_of_the_mean_size": 9.5, "mean_absolute_difference_in_changes_between_members_as_percent_of_their_mean_size": null}, "CCSD(T) on a cluster against r²SCAN+rVV10": {"on_each_member's_sign": {"agree": 2, "disagree": 0}, "on_each_pair's_order": {"agree": 0, "disagree": 0, "too_close_to_tell": 1}, "mean_difference": 0.23, "mean_absolute_difference_as_percent_of_the_mean_size": 18.3, "mean_absolute_difference_in_changes_between_members_as_percent_of_their_mean_size": null}, "RPBE against r²SCAN+rVV10": {"on_each_member's_sign": {"agree": 2, "disagree": 0}, "on_each_pair's_order": {"agree": 0, "disagree": 0, "too_close_to_tell": 1}, "mean_difference": 0.305, "mean_absolute_difference_as_percent_of_the_mean_size": 24.2, "mean_absolute_difference_in_changes_between_members_as_percent_of_their_mean_size": null}}}, {"quantity": "the saddle's energy from the gas, in eV", "methods_and_checks": ["Plane-wave PAW DFT on slabs in the DFT code, with no zero-point terms. A learned potential proposed the structures, r²SCAN+rVV10 converged them, and any other method is a single point on those. Where 17 saddles from the same search were set against experiments, mostly for small molecules on silicon and metals, r²SCAN+rVV10's energy from the gas was off by 0.38 eV on average (70% of their mean size), and too low in 16. Against seven measured activation energies of eliminations from silanes, halodisilanes and germanes in the gas, r²SCAN+rVV10 with zero-point terms was off by 0.18 eV on average (8%), and missed our mark on the changes between like reactions (0.28 eV off, or about 100% of their mean size). On those molecules ωB97M-V (7%) and CCSD(T) (5%) met our marks. The highest step of one atom's removal didn't predict the measured activation energies of eight whole etches of Si and SiO₂, and missed our mark. Three of those, all by halogens or their atoms, had a stage for which no path to a stable product was found, and the other five were off by 0.8 eV on average (about 80%). RPBE has no dispersion term, so can put a state that dispersion binds, as it does a large adsorbed molecule, far too high. The methods' agreement is therefore also counted without it. A value “on a cluster” is a hybrid's on the slab, corrected to the named method on a cluster that is cut from it, and so isn't independent of that hybrid's."], "members": [{"member": "(OH)", "note": "Its own record lists a doubt.", "r²SCAN+rVV10": 0.36, "CCSD(T) on a cluster": 0.66, "HSE06-D3(BJ)": 0.45, "rev-vdW-DF2": 0.43, "RPBE": 1.37, "ωB97M-V": 0.52}, {"member": "H", "note": "Its own record lists a doubt.", "r²SCAN+rVV10": 0.59, "CCSD(T) on a cluster": 0.87, "HSE06-D3(BJ)": 0.64, "rev-vdW-DF2": 0.6, "RPBE": 1.41, "ωB97M-V": 0.73}], "agreement": {"margin": 0.03, "all methods but CCSD(T) on a cluster and RPBE": {"on_each_member's_sign": {"agree": 2, "disagree": 0}, "on_each_pair's_order": {"agree": 1, "disagree": 0}}, "all methods": {"on_each_member's_sign": {"agree": 2, "disagree": 0}, "on_each_pair's_order": {"agree": 1, "disagree": 0}}, "HSE06-D3(BJ) against r²SCAN+rVV10": {"on_each_member's_sign": {"agree": 2, "disagree": 0}, "on_each_pair's_order": {"agree": 1, "disagree": 0}, "mean_difference": 0.07, "mean_absolute_difference_as_percent_of_the_mean_size": 14.7, "mean_absolute_difference_in_changes_between_members_as_percent_of_their_mean_size": 17.4}, "rev-vdW-DF2 against r²SCAN+rVV10": {"on_each_member's_sign": {"agree": 2, "disagree": 0}, "on_each_pair's_order": {"agree": 1, "disagree": 0}, "mean_difference": 0.04, "mean_absolute_difference_as_percent_of_the_mean_size": 8.4, "mean_absolute_difference_in_changes_between_members_as_percent_of_their_mean_size": 26.1}, "ωB97M-V against r²SCAN+rVV10": {"on_each_member's_sign": {"agree": 2, "disagree": 0}, "on_each_pair's_order": {"agree": 1, "disagree": 0}, "mean_difference": 0.15, "mean_absolute_difference_as_percent_of_the_mean_size": 31.6, "mean_absolute_difference_in_changes_between_members_as_percent_of_their_mean_size": 8.7}, "CCSD(T) on a cluster against r²SCAN+rVV10": {"on_each_member's_sign": {"agree": 2, "disagree": 0}, "on_each_pair's_order": {"agree": 1, "disagree": 0}, "mean_difference": 0.29, "mean_absolute_difference_as_percent_of_the_mean_size": 61.1, "mean_absolute_difference_in_changes_between_members_as_percent_of_their_mean_size": 8.7}, "RPBE against r²SCAN+rVV10": {"on_each_member's_sign": {"agree": 2, "disagree": 0}, "on_each_pair's_order": {"agree": 1, "disagree": 0}, "mean_difference": 0.915, "mean_absolute_difference_as_percent_of_the_mean_size": 192.6, "mean_absolute_difference_in_changes_between_members_as_percent_of_their_mean_size": 82.6}}}, {"quantity": "the adsorption energy, in eV", "methods_and_checks": ["Plane-wave PAW DFT on slabs in the DFT code, with no zero-point terms. A learned potential proposed the structures, r²SCAN+rVV10 converged them, and any other method is a single point on those. Where 17 saddles from the same search were set against experiments, mostly for small molecules on silicon and metals, r²SCAN+rVV10's energy from the gas was off by 0.38 eV on average (70% of their mean size), and too low in 16. Against seven measured activation energies of eliminations from silanes, halodisilanes and germanes in the gas, r²SCAN+rVV10 with zero-point terms was off by 0.18 eV on average (8%), and missed our mark on the changes between like reactions (0.28 eV off, or about 100% of their mean size). On those molecules ωB97M-V (7%) and CCSD(T) (5%) met our marks. The highest step of one atom's removal didn't predict the measured activation energies of eight whole etches of Si and SiO₂, and missed our mark. Three of those, all by halogens or their atoms, had a stage for which no path to a stable product was found, and the other five were off by 0.8 eV on average (about 80%). RPBE has no dispersion term, so can put a state that dispersion binds, as it does a large adsorbed molecule, far too high. The methods' agreement is therefore also counted without it. A value “on a cluster” is a hybrid's on the slab, corrected to the named method on a cluster that is cut from it, and so isn't independent of that hybrid's."], "members": [{"member": "(OH)", "note": "Its own record lists a doubt.", "r²SCAN+rVV10": -0.91, "CCSD(T) on a cluster": -0.8, "HSE06-D3(BJ)": -0.84, "RPBE": -0.36}, {"member": "H", "note": "Its own record lists a doubt.", "r²SCAN+rVV10": -0.66, "CCSD(T) on a cluster": -0.65, "HSE06-D3(BJ)": -0.59, "rev-vdW-DF2": -0.56, "RPBE": 0.13, "ωB97M-V": -0.68}]}, {"quantity": "the reaction energy, in eV", "methods_and_checks": ["Plane-wave PAW DFT on slabs in the DFT code, with no zero-point terms. A learned potential proposed the structures, r²SCAN+rVV10 converged them, and any other method is a single point on those. Where 17 saddles from the same search were set against experiments, mostly for small molecules on silicon and metals, r²SCAN+rVV10's energy from the gas was off by 0.38 eV on average (70% of their mean size), and too low in 16. Against seven measured activation energies of eliminations from silanes, halodisilanes and germanes in the gas, r²SCAN+rVV10 with zero-point terms was off by 0.18 eV on average (8%), and missed our mark on the changes between like reactions (0.28 eV off, or about 100% of their mean size). On those molecules ωB97M-V (7%) and CCSD(T) (5%) met our marks. The highest step of one atom's removal didn't predict the measured activation energies of eight whole etches of Si and SiO₂, and missed our mark. Three of those, all by halogens or their atoms, had a stage for which no path to a stable product was found, and the other five were off by 0.8 eV on average (about 80%). RPBE has no dispersion term, so can put a state that dispersion binds, as it does a large adsorbed molecule, far too high. The methods' agreement is therefore also counted without it. A value “on a cluster” is a hybrid's on the slab, corrected to the named method on a cluster that is cut from it, and so isn't independent of that hybrid's."], "members": [{"member": "(OH)", "note": "Its own record lists a doubt.", "r²SCAN+rVV10": -1.1, "CCSD(T) on a cluster": -1.09, "HSE06-D3(BJ)": -0.95, "rev-vdW-DF2": -0.97, "RPBE": -0.38, "ωB97M-V": -1.16}, {"member": "H", "note": "Its own record lists a doubt. It's to the lowest product found. The path's own is -0.79 eV in r²SCAN+rVV10.", "r²SCAN+rVV10": -0.84, "CCSD(T) on a cluster": -0.82, "HSE06-D3(BJ)": -0.72, "rev-vdW-DF2": -0.77, "RPBE": -0.3, "ωB97M-V": -0.87}], "agreement": {"margin": 0.03, "all methods but CCSD(T) on a cluster and RPBE": {"on_each_member's_sign": {"agree": 2, "disagree": 0}, "on_each_pair's_order": {"agree": 1, "disagree": 0}}, "all methods": {"on_each_member's_sign": {"agree": 2, "disagree": 0}, "on_each_pair's_order": {"agree": 1, "disagree": 0}}, "HSE06-D3(BJ) against r²SCAN+rVV10": {"on_each_member's_sign": {"agree": 2, "disagree": 0}, "on_each_pair's_order": {"agree": 1, "disagree": 0}, "mean_difference": 0.135, "mean_absolute_difference_as_percent_of_the_mean_size": 13.9, "mean_absolute_difference_in_changes_between_members_as_percent_of_their_mean_size": 11.5}, "rev-vdW-DF2 against r²SCAN+rVV10": {"on_each_member's_sign": {"agree": 2, "disagree": 0}, "on_each_pair's_order": {"agree": 1, "disagree": 0}, "mean_difference": 0.1, "mean_absolute_difference_as_percent_of_the_mean_size": 10.3, "mean_absolute_difference_in_changes_between_members_as_percent_of_their_mean_size": 23.1}, "ωB97M-V against r²SCAN+rVV10": {"on_each_member's_sign": {"agree": 2, "disagree": 0}, "on_each_pair's_order": {"agree": 1, "disagree": 0}, "mean_difference": -0.045, "mean_absolute_difference_as_percent_of_the_mean_size": 4.6, "mean_absolute_difference_in_changes_between_members_as_percent_of_their_mean_size": 11.5}, "CCSD(T) on a cluster against r²SCAN+rVV10": {"on_each_member's_sign": {"agree": 2, "disagree": 0}, "on_each_pair's_order": {"agree": 1, "disagree": 0}, "mean_difference": 0.015, "mean_absolute_difference_as_percent_of_the_mean_size": 1.5, "mean_absolute_difference_in_changes_between_members_as_percent_of_their_mean_size": 3.8}, "RPBE against r²SCAN+rVV10": {"on_each_member's_sign": {"agree": 2, "disagree": 0}, "on_each_pair's_order": {"agree": 1, "disagree": 0}, "mean_difference": 0.63, "mean_absolute_difference_as_percent_of_the_mean_size": 64.9, "mean_absolute_difference_in_changes_between_members_as_percent_of_their_mean_size": 69.2}}}]}